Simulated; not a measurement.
{"material": "amorphous As₄₀S₃₅Te₂₅", "nominal_atomic_percent": {"As": 40.0, "S": 35.0, "Te": 25.0}, "how_its_cells_were_made": "A learned potential (a NEP) cooled 6 melts of about 100 atoms (starting temperature 1200 K) at 0.7 K/ps, under 0.3 GPa, and another, PET-MAD, annealed them. VASP, in r²SCAN+rVV10 without spin, then relaxed each glass's atoms and volume at 0 K. The melts were cooled under a load, which was chosen to bring six trial glasses near their measured densities. So fast a quench leaves more disorder than a real glass has, and the composition may really crystallise or unmix.", "cells": 5, "density": {"method": "The volume that VASP's r²SCAN+rVV10 gave after the learned potential's quench.", "known_error": "It was about 4% under the measured density in 32 chalcogenide glasses and films.", "g_per_cm3": 4.17}, "thermal_conductivity": {"method": "Calculated by the harmonic theory of Allen and Feldman, in r²SCAN+rVV10 without spin, by our plane-wave PAW DFT code. That relaxed each cell's atoms again at its volume, to 0.003 eV/Å, and found its force constants by perturbation theory, at 300 eV and Γ. They were interpolated to 4×4×4 wavevectors, with the long-ranged forces of the Born charges. Those forces are left out in cells 3 and 4, where the filled and empty levels at that k-point, which may be a defect's, lie within 0.5 eV, and the levels there are smeared by 0.05 eV. A mode's diffusivity sums its couplings to the others by the heat flux, and we gave that sum's delta function a Gaussian's standard deviation of 0.45 meV, which is four spacings of the lower half of the modes. The modes have Bose–Einstein statistics, and the structure is frozen at every temperature. Anharmonicity, the long free paths of sound waves, any electrons' heat and a film's interfaces are left out.", "known_error": "It usually reads low, and it failed its check on changes. For about 35 chalcogenide glasses and films at room temperature, it gave a median of about 0.75 of the measured value, and 0.6 to 1.15 for eight in ten. Most bulk selenides read about 0.7, as did Ge₂Sb₂Te₅, the best-measured film, while one laboratory's films and two Te-rich glasses mostly read high. It followed the changes among bulk Ge–Ga–Se glasses, but among like tellurides it did worse than assuming none. Other temperatures are unchecked, and many such glasses soften or crystallise below 600 K.", "numerical_tests": "In tests on about ten chalcogenide cells, another k-point moved the value at 300 K by up to 4%, and the recommended 500 eV by about 1% at most. Leaving out the Born charges' forces lowered it by 2 to 6%. VASP's force constants, with our own sum, gave 7% more in one cell. Twice the atoms moved GeSe₂'s by −1 ± 3%.", "at_300_k_w_per_m_k": 0.143, "its_standard_error_over_the_cells": 0.003, "by_cell_at_300_k_w_per_m_k": {"1": 0.143, "2": 0.14, "3": 0.137, "4": 0.143, "5": 0.153}, "thermal_diffusivity_at_300_k_mm2_per_s": 0.108, "by_temperature_w_per_m_k": {"100 K": 0.128, "150 K": 0.136, "200 K": 0.14, "250 K": 0.142, "300 K": 0.143, "400 K": 0.144, "500 K": 0.145, "600 K": 0.145}}, "minimum_thermal_conductivity": {"method": "Cahill and Pohl's formula, for comparison, with the speeds of sound from Voigt's averages of VASP's r²SCAN+rVV10 elastic constants. For those a learned potential proposed how the ions follow a strain.", "known_error": "It reads high. For about 35 chalcogenides, the value at 300 K was a median 1.3 times the measured one, and 1.1 to 2.1 for eight in ten. Such cells' Young's moduli average about 14% under the measured ones, so the speeds are probably a little low.", "longitudinal_and_transverse_speeds_km_per_s": [2.34, 1.23], "at_300_k_w_per_m_k": 0.28, "at_high_temperature_w_per_m_k": 0.28}, "thermodynamics": {"method": "Our harmonic sums over the same r²SCAN+rVV10 modes of our DFT code, at constant volume.", "known_error": "They weren't checked against measurements. They leave out anharmonicity, expansion, the glass transition and the configurational entropy.", "heat_capacity_j_per_g_k": {"100 K": 0.223, "150 K": 0.27, "200 K": 0.295, "250 K": 0.31, "300 K": 0.318, "400 K": 0.328, "500 K": 0.333, "600 K": 0.335}, "vibrational_entropy_at_300_k_j_per_k_and_mole_of_atoms": 39.6, "zero_point_energy_mev_per_atom": 30.1}, "vibrations": {"method": "Our sums over the same harmonic r²SCAN+rVV10 modes and Allen–Feldman diffusivities of our DFT code, with the cells pooled. A participation ratio is 1 where all atoms share a mode's energy equally.", "known_error": "They weren't checked against measurements. In four cells of various glasses, VASP's wavenumbers agreed within about 5 cm⁻¹ (root mean square). So small a cell describes the lowest band poorly, and overstates a localised mode's participation ratio.", "columns": ["per cent of the modes", "their mean diffusivity in mm²/s", "per cent of the conductivity at 300 K", "their mean participation ratio at Γ", "per cent of the infrared intensity at Γ, by the Born charges of cells 1, 2 and 5"], "by_wavenumber_per_cm": {"0 to 50": [16.2, 0.3, 48.3, 0.37, 2.1], "50 to 100": [23.3, 0.145, 33.2, 0.39, 7.2], "100 to 150": [14.5, 0.062, 8.7, 0.25, 7.1], "150 to 200": [15.2, 0.03, 4.3, 0.15, 10.7], "200 to 250": [7.6, 0.012, 0.9, 0.07, 6.1], "250 to 300": [3.5, 0.022, 0.6, 0.06, 17.1], "300 to 350": [10.6, 0.029, 2.5, 0.11, 33.3], "350 to 400": [8.7, 0.02, 1.4, 0.09, 13.4], "400 to 450": [0.3, 0.008, 0.0, 0.02, 3.1]}}, "dielectric_response": {"method": "Perturbation theory in r²SCAN+rVV10 by our DFT code, on one shifted k-point, with the ions' part from the harmonic modes at Γ. One soft mode can dominate that part in a cell, so these are medians over cells 1, 2 and 5.", "known_error": "These weren't checked against measurements, and defect levels in a quenched cell's gap can inflate them. In 99 chalcogenide cells the electronic constant was a median 6% above that of a method in VASP, and the static one 9%. In cells 1, 2 and 5, the program warned that the k-points may be too few for this response.", "electronic_dielectric_constant": 9.91, "static_dielectric_constant": 16.3, "mean_born_charges_e": {"As": 1.6, "S": -1.51, "Te": -0.42}}, "notes_on_the_results": {"remarks": ["One melt gave no relaxation. The relaxation stalled."]}, "run_times": ["r²SCAN+rVV10 relaxation, perturbation theory with a field and Allen–Feldman sums in our DFT code, 3 runs (100 atoms): 698 to 787 s each on 16 vCPUs (AMD EPYC).", "r²SCAN+rVV10 relaxation, perturbation theory and Allen–Feldman sums in our DFT code, 2 runs (100 atoms): 579 to 743 s each on 16 vCPUs (AMD EPYC)."]}